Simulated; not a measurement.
{"material": "amorphous Ge₂₈S₅₂Se₂₀", "family": "infrared chalcogenide glasses", "design": {"base": "S", "second": "Ge", "second_percent": 28, "third": "Se", "third_percent": 20, "fourth": null, "fourth_percent": 0}, "nominal_atomic_percent": {"Ge": 28.0, "S": 52.0, "Se": 20.0}, "method": "One cell of this glass, which learned potentials quenched from the melt and DFT then relaxed. One cell's values scatter about the glass's. The melts were cooled under a load, which was chosen to bring six trial glasses near their measured densities. So fast a quench leaves more disorder than a real glass has, and the composition may really crystallise or unmix. VASP then calculated the cells in r²SCAN+rVV10 at one k-point, without spin. A cell counts as relaxed if no force is over 0.15 eV/Å. A learned potential proposes how the ions follow a strain or a field, and directions in which it slides are pinned. That can leave one cell's modulus a fifth too high. The moduli are Voigt's averages, an upper bound. Neighbours are counted within 0.4 Å of the sum of their covalent radii but not across four-membered rings, and their means are over the atoms. The mean bond length averages each kind of bond's median. The formation energy is from the elements' crystals and molecules, whose runs had their own cutoff and k-meshes, with no correction. The electrons' responses are plain r²SCAN's. The spectrum is of independent electrons on a finer mesh, with the empty bands raised by HSE06's shift. Tauc's line is fitted where α is 100,000 to 400,000 per cm. The index is at 1550 nm, from that spectrum alone. The index leaves out the defects' absorption, below the Tauc gap or under 0.25 eV in r²SCAN. A nearly gapless cell's index can be a fifth from the others'.", "check_against_measurements": {"summary": "Against measurements on chalcogenide films and glasses, this method's mean error, and its root-mean-square error in a change, were: density 3% low and 4% (32 cases, and 1 with no value); Young's modulus 14% low and 20% (32 cases); index 7% high and 11% (18 cases); dielectric constant κ 4% high and 24% (8 cases, and 2 with no value); Tauc gap 22% low and 29% (27 cases). Over amorphous materials of all sorts, they were 1% high and 2% for 50 bond lengths, and 1% high and 13% for 53 coordination numbers. Between like materials the Tauc gap did no better than predicting no change. There were too few cases to judge dielectric constant κ. No formation energy or thermal conductivity was compared.", "properties": {"density": {"bar": "met", "least_change_taken_as_resolved": "10%"}, "Young's modulus": {"bar": "missed, with an error in a change of 20%, against a bar of 13% and 44% for predicting no change", "least_change_taken_as_resolved": "22%"}, "refractive index": {"bar": "missed, with an error in a change of 11%, against a bar of 3.5% and 22% for predicting no change", "least_change_taken_as_resolved": "13%"}, "mean bond length": {"bar": "missed, with an error in a change of 2.7% among films, against a bar of 2% and 22% for predicting no change", "least_change_taken_as_resolved": "4%"}, "mean coordination number": {"bar": "missed, with an error in a change of 13% (15% among films), against a bar of 10% and 69% for predicting no change", "least_change_taken_as_resolved": "17%"}}, "failed": {"Tauc gap, between like materials": "an error in a change of 29%, against a bar of 9% and 24% for predicting no change"}}, "atoms_in_the_cell": {"Ge": 28, "S": 52, "Se": 20}, "density_g_per_cm3": 3.049, "youngs_modulus_gpa": 14.438, "mean_coordination": 2.56, "mean_bond_length_angstrom": 2.26, "formation_energy_ev_per_atom": -0.219, "bulk_modulus_gpa": 11.359, "shear_modulus_gpa": 5.604, "failures": [], "structure_from_the_learned_potential": {"cubic_cell_side_angstrom": 14.233, "positions_angstrom": {"Ge": [[2.893, 10.473, 9.343], [12.929, 12.065, 3.533], [5.933, 5.074, 6.054], [1.917, 10.988, 3.252], [3.07, 0.62, 14.096], [6.967, 11.734, 4.334], [13.149, 6.461, 6.287], [2.245, 2.813, 1.597], [8.181, 13.693, 1.513], [9.17, 11.66, 13.864], [11.642, 8.682, 4.347], [5.019, 9.49, 2.551], [7.852, 1.131, 9.924], [12.946, 3.538, 9.974], [6.498, 1.546, 13.443], [9.547, 9.376, 12.14], [11.281, 4.138, 12.938], [8.185, 6.055, 12.928], [1.364, 12.96, 11.706], [3.266, 7.428, 0.336], [0.027, 0.569, 8.832], [9.019, 5.864, 4.616], [0.054, 6.133, 9.636], [9.791, 4.82, 1.467], [2.25, 7.93, 11.872], [13.401, 11.301, 9.671], [7.004, 3.272, 8.158], [5.829, 11.859, 7.518]], "S": [[10.187, 13.427, 0.504], [0.031, 11.059, 2.033], [5.808, 1.861, 9.422], [4.88, 0.075, 12.943], [3.026, 3.311, 5.544], [6.86, 6.478, 4.589], [11.788, 2.485, 11.549], [0.215, 1.959, 4.395], [7.142, 9.983, 2.966], [3.265, 0.88, 2.068], [1.707, 13.11, 13.887], [9.946, 7.537, 3.403], [13.626, 8.206, 3.383], [3.692, 8.639, 10.358], [0.768, 4.23, 10.566], [13.978, 11.429, 11.806], [12.694, 13.208, 8.734], [3.295, 6.15, 12.733], [3.657, 5.201, 5.836], [9.141, 11.511, 11.663], [10.217, 5.909, 12.064], [5.683, 3.63, 13.115], [12.017, 8.366, 6.513], [2.115, 2.574, 13.605], [1.975, 9.077, 13.775], [6.998, 4.475, 11.813], [0.776, 6.397, 7.531], [5.337, 13.763, 6.452], [12.403, 14.142, 2.802], [6.665, 2.979, 5.962], [9.034, 2.722, 8.88], [7.146, 1.427, 1.356], [7.939, 5.96, 0.902], [3.727, 11.253, 1.96], [7.471, 10.909, 6.331], [13.932, 6.329, 4.185], [9.373, 3.978, 3.479], [0.176, 7.785, 11.107], [10.08, 9.669, 0.076], [1.764, 12.691, 4.68], [11.393, 10.283, 9.408], [11.76, 4.677, 6.139], [13.013, 4.975, 14.052], [4.295, 8.829, 4.549], [6.718, 12.176, 9.523], [11.212, 8.719, 10.713], [4.223, 10.317, 7.547], [13.019, 2.29, 8.146], [12.572, 1.157, 4.414], [10.03, 3.05, 0.166], [5.326, 8.176, 0.778], [7.11, 12.131, 0.356]], "Se": [[2.825, 2.552, 7.715], [14.082, 12.069, 5.58], [8.579, 13.411, 3.833], [11.769, 6.188, 1.22], [0.729, 0.911, 11.068], [0.785, 10.241, 8.289], [1.967, 0.402, 7.413], [3.885, 4.443, 2.151], [0.107, 3.241, 2.553], [10.892, 10.854, 3.834], [2.453, 6.283, 2.253], [11.991, 5.644, 9.528], [7.542, 8.109, 11.91], [4.852, 12.827, 4.499], [8.393, 0.874, 12.2], [3.356, 12.455, 10.515], [2.092, 8.868, 4.333], [8.44, 13.372, 8.781], [6.507, 5.572, 8.306], [9.823, 5.48, 6.814]]}}, "structure_relaxed_by_dft": {"cubic_cell_side_angstrom": 14.22, "positions_angstrom": {"Ge": [[2.89, 10.462, 9.33], [12.904, 12.086, 3.5], [5.906, 5.064, 5.99], [1.914, 10.959, 3.348], [3.063, 0.618, 14.094], [6.942, 11.741, 4.361], [13.119, 6.468, 6.269], [2.267, 2.837, 1.587], [8.152, 13.682, 1.546], [9.128, 11.606, 13.902], [11.614, 8.692, 4.313], [4.997, 9.468, 2.602], [7.84, 1.137, 9.901], [12.985, 3.532, 9.936], [6.491, 1.545, 13.429], [9.568, 9.318, 12.162], [11.292, 4.113, 12.875], [8.168, 6.018, 12.905], [1.366, 12.929, 11.725], [3.267, 7.446, 0.355], [0.1, 0.549, 8.808], [9.04, 5.867, 4.58], [0.08, 6.151, 9.614], [9.821, 4.807, 1.434], [2.281, 7.937, 11.857], [13.378, 11.302, 9.672], [6.964, 3.249, 8.096], [5.81, 11.91, 7.543]], "S": [[10.158, 13.385, 0.533], [0.072, 11.075, 2.045], [5.783, 1.806, 9.365], [4.881, 0.042, 12.962], [2.995, 3.331, 5.482], [6.87, 6.468, 4.541], [11.802, 2.456, 11.481], [0.272, 1.93, 4.369], [7.121, 9.974, 3.012], [3.255, 0.891, 2.088], [1.678, 13.104, 13.912], [9.89, 7.581, 3.374], [13.6, 8.208, 3.368], [3.697, 8.596, 10.288], [0.809, 4.249, 10.55], [13.977, 11.383, 11.808], [12.679, 13.22, 8.762], [3.328, 6.159, 12.74], [3.621, 5.208, 5.764], [9.148, 11.456, 11.688], [10.189, 5.869, 12.006], [5.637, 3.61, 13.05], [11.976, 8.366, 6.498], [2.13, 2.581, 13.578], [2.026, 9.127, 13.738], [6.949, 4.471, 11.77], [0.786, 6.441, 7.501], [5.362, 13.817, 6.441], [12.306, 14.169, 2.801], [6.611, 2.956, 5.895], [9.01, 2.736, 8.836], [7.146, 1.445, 1.363], [7.938, 5.923, 0.891], [3.697, 11.214, 1.994], [7.447, 10.921, 6.363], [13.787, 6.309, 4.119], [9.454, 3.976, 3.464], [0.194, 7.783, 11.115], [10.041, 9.611, 0.137], [1.754, 12.618, 4.842], [11.375, 10.261, 9.419], [11.755, 4.644, 6.229], [13.017, 4.975, 13.993], [4.266, 8.755, 4.576], [6.738, 12.186, 9.55], [11.235, 8.693, 10.712], [4.191, 10.373, 7.507], [13.094, 2.28, 8.102], [12.615, 1.157, 4.414], [10.047, 3.022, 0.141], [5.336, 8.15, 0.832], [7.068, 12.111, 0.403]], "Se": [[2.806, 2.603, 7.678], [13.974, 12.069, 5.589], [8.532, 13.436, 3.874], [11.74, 6.222, 1.111], [0.758, 0.889, 11.065], [0.782, 10.282, 8.265], [2.116, 0.394, 7.47], [3.896, 4.477, 2.117], [0.155, 3.287, 2.58], [10.874, 10.869, 3.808], [2.393, 6.273, 2.226], [12.003, 5.647, 9.539], [7.544, 8.083, 11.885], [4.831, 12.836, 4.518], [8.367, 0.849, 12.177], [3.376, 12.385, 10.58], [2.048, 8.81, 4.358], [8.465, 13.354, 8.795], [6.457, 5.549, 8.268], [9.807, 5.48, 6.792]]}}, "run_times": ["melt and quench on a learned NEP in LAMMPS, and an anneal on PET-MAD-S 1.6, 6 runs (100 atoms): 1,096 to 1,545 s each on 4 vCPUs (AMD EPYC).", "r²SCAN+rVV10 relaxation in VASP, 6 runs (100 atoms): 258 to 1,196 s each on 16 vCPUs (AMD EPYC, Intel Xeon).", "r²SCAN response to a field in VASP, 4 runs (100 atoms): 1,238 to 3,113 s each on 16 vCPUs (AMD EPYC, Intel Xeon).", "r²SCAN+rVV10 force constants in VASP, 4 runs (100 atoms): 460 to 1,456 s each on 16 vCPUs (AMD EPYC, Intel Xeon).", "r²SCAN+rVV10 elastic constants in VASP, 6 runs (100 atoms): 775 to 1,374 s each on 16 vCPUs (AMD EPYC, Intel Xeon).", "HSE06 levels in VASP, 4 runs (100 atoms): 206 to 233 s each on 16 vCPUs (AMD EPYC, Intel Xeon).", "r²SCAN optical spectrum in VASP, 4 runs (100 atoms): 501 to 783 s each on 16 vCPUs (AMD EPYC, Intel Xeon)."]}